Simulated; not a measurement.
{"formula": "TaV2Fe3", "space_group": "P4/mmm", "property": "orbital make-up of the electronic states", "method": {"name": "r²SCAN, with Löwdin's projections of the states", "program": "our DFT code", "known_error": "In our tests on 61 crystals, our DFT code and VASP agreed within 0.05 eV on a centre and 1 point on a share nine times in ten, but another choice of orbitals often changes a share by 10 to 60% of itself, and typically moves a centre by 0.1 eV, or by 0.3 for an early metal's d and 0.7 for a metal's p."}, "notes": ["Our DFT code projects the states on free atoms' orbitals, made orthogonal by Löwdin's method, and our own script averages over energy, so counts and shares are approximate.", "A shell's centre is the mean energy of the middle 80% of its filled states, over all its element's atoms, and its marks are the means around their 10% and 90% points. Its count includes its share of the bonds, so a formally empty shell has one too.", "Energies are from the Fermi level, and states are counted down to −12 eV, or −17 for Ta 5d and V 3d. A shell may have gaps between its marks, so its centre is a mean and needn't be a level. Weight in a distant band can pull a mark far out, and the centre too.", "Densities of states are of both spins, and are converged to about 5%, except beside narrow peaks and in dips. Those at the Fermi level are averaged over about 0.1 eV, so beside a steep edge they take in its tail.", "The rest of the states lies in shells that aren't named, such as most elements' outer s, or in no orbital, as between the atoms. Most metals' empty p shells aren't projected on, so their neighbours' counts and shares take in part of that weight.", "These states are calculated without spin–orbit coupling, which would split Ta 5d.", "The remaining notes are on the crystal's structure and ground state.", "r²SCAN puts the magnetic metals Cr, Fe and Co too low in energy beside many of their compounds, so one that has been made can seem unstable, most of all where that element is among its competing phases.", "r²SCAN can give a metal moments that are too large, or that the real one lacks, and can choose the wrong order."], "structure": {"cell": {"a": 2.959, "c": 9.042}, "sites": [["Ta", "1a", 0, 0, 0], ["V", "2g", 0, 0, 0.3384], ["Fe", "1d", 0.5, 0.5, 0.5], ["Fe", "2h", 0.5, 0.5, 0.1858]], "relaxed_in": "r²SCAN", "starting_structure": "a calculated one from the Alexandria database"}, "values": {"filled_shells": {"Ta 5d": {"electrons_per_atom": 4.1, "centre_eV": -2.61, "lower_mark_eV": -4.8, "upper_mark_eV": -0.5}, "V 3d": {"electrons_per_atom": 3.9, "centre_eV": -2.39, "lower_mark_eV": -4.2, "upper_mark_eV": -0.7}, "Fe 3d": {"electrons_per_atom": 6.8, "centre_eV": -2.71, "lower_mark_eV": -4.3, "upper_mark_eV": -0.9}}, "states_at_the_fermi_level_per_eV_per_atom": 0.68, "mean_states_per_eV_per_atom_in_ranges_from_the_fermi_level": {"−1.5 to 0 eV": 0.9, "−0.3 to 0 eV": 0.72, "0 to 0.3 eV": 0.7, "0 to 1.5 eV": 1.21}, "shares_at_the_fermi_level_percent": {"Fe 3d": 40, "V 3d": 29, "Ta 5d": 16, "the rest": 15}, "states_at_the_fermi_level_per_eV_per_atom_of_its_element": {"Ta 5d": 0.66, "V 3d": 0.6, "Fe 3d": 0.54}}, "ground_state": {"method": "r²SCAN", "program": "our DFT code", "energy_above_hull_meV_per_atom": 94, "magnetic_order": "ferrimagnetic"}, "notes_on_the_results": {"notes": ["Within 1.5 eV of the Fermi level the density of states, per eV and atom and averaged over about 0.1 eV, is highest (1.63) at +1.40 eV. Within 1.5 eV of the Fermi level it is lowest (0.64) at +0.05 eV."]}, "run_times": {"this_property": ["Our DFT code, r²SCAN single point with density of states (6 atoms, 576 k-points, 3,872-point k-mesh for the density of states, spin-polarised): 35 s on 16 vCPUs (AMD EPYC)."]}}